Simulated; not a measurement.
{"series": "Ions by the loss of Me from InMeClₙ, in the gas", "what_changes": "the number of Cl ligands, n", "about": "These values are gathered from the members' own records, and the series may have further members that aren't given here. A pair of members is compared in the methods that have both. The methods disagree on it if two put it in opposite orders, each by more than any stated margin, and it's otherwise too close to tell if one is within that margin. Signs are counted likewise. A percentage is null where the mean size is within the margin. Agreement between methods doesn't show that they're right.", "quantities": [{"quantity": "the threshold at 0 K of dissociative attachment, with the electron on what is lost, in eV", "methods_and_checks": ["A threshold is the least energy that an electron has to bring for the parts at rest, with no barrier or resonance calculated, and a negative one means that the step gives out energy. Single points in PySCF, in a triple-zeta basis with diffuse functions (quadruple zeta for CCSD(T)), on ωB97X-D3(BJ) structures, with a shared spin–orbit shift and, unless the value is vertical, zero-point energy. A member may never have been made. Each ion has the lowest form that any start reached. Other isomers weren't searched for, and may lie lower. Thresholds of attachment aren't checked against measurements."], "members": [{"member": "e⁻ + InMe → In + CH3⁻", "ωB97M-V": 2.17, "PBE0-D3(BJ)": 2.22, "r²SCAN-D4": 2.15, "B2GP-PLYP-D3(BJ)": 2.22, "CCSD(T)": 2.14}, {"member": "e⁻ + InMeCl → InCl + CH3⁻", "ωB97M-V": 0.55, "PBE0-D3(BJ)": 0.69, "r²SCAN-D4": 0.7, "B2GP-PLYP-D3(BJ)": 0.53, "CCSD(T)": 0.47}, {"member": "e⁻ + InMeCl2 → InCl2 + CH3⁻", "ωB97M-V": 2.65, "PBE0-D3(BJ)": 2.64, "r²SCAN-D4": 2.53, "B2GP-PLYP-D3(BJ)": 2.66, "CCSD(T)": 2.64}], "agreement": {"margin": 0.05, "all methods": {"on_each_member's_sign": {"agree": 3, "disagree": 0}, "on_each_pair's_order": {"agree": 3, "disagree": 0}}, "PBE0-D3(BJ) against ωB97M-V": {"on_each_member's_sign": {"agree": 3, "disagree": 0}, "on_each_pair's_order": {"agree": 3, "disagree": 0}, "mean_difference": 0.06, "mean_absolute_difference_as_percent_of_the_mean_size": 3.7, "mean_absolute_difference_in_changes_between_members_as_percent_of_their_mean_size": 7.1}, "r²SCAN-D4 against ωB97M-V": {"on_each_member's_sign": {"agree": 3, "disagree": 0}, "on_each_pair's_order": {"agree": 3, "disagree": 0}, "mean_difference": 0.00333, "mean_absolute_difference_as_percent_of_the_mean_size": 5.4, "mean_absolute_difference_in_changes_between_members_as_percent_of_their_mean_size": 12.9}, "B2GP-PLYP-D3(BJ) against ωB97M-V": {"on_each_member's_sign": {"agree": 3, "disagree": 0}, "on_each_pair's_order": {"agree": 3, "disagree": 0}, "mean_difference": 0.0133, "mean_absolute_difference_as_percent_of_the_mean_size": 1.5, "mean_absolute_difference_in_changes_between_members_as_percent_of_their_mean_size": 3.3}, "CCSD(T) against ωB97M-V": {"on_each_member's_sign": {"agree": 3, "disagree": 0}, "on_each_pair's_order": {"agree": 3, "disagree": 0}, "mean_difference": -0.04, "mean_absolute_difference_as_percent_of_the_mean_size": 2.2, "mean_absolute_difference_in_changes_between_members_as_percent_of_their_mean_size": 3.3}}}, {"quantity": "the threshold at 0 K of dissociative ionisation, in eV", "methods_and_checks": ["A threshold is the least energy that an electron has to bring for the parts at rest, with no barrier or resonance calculated, and a negative one means that the step gives out energy. Single points in PySCF, in a triple-zeta basis with diffuse functions (quadruple zeta for CCSD(T)), on ωB97X-D3(BJ) structures, with a shared spin–orbit shift and, unless the value is vertical, zero-point energy. A member may never have been made. Each ion has the lowest form that any start reached. Other isomers weren't searched for, and may lie lower. The check that follows covers only the members that are marked as within it. On 16 measured thresholds of dissociative ionisation (of halomethanes, three hydrides and three carbonyls), ωB97M-V is off by a mean of 0.25 eV (2.1%), which passes the limit of 3% that was set beforehand, as do its trends."], "members": [{"member": "e⁻ + InMe → In⁺ + CH3 + 2 e⁻", "ωB97M-V": 7.98, "PBE0-D3(BJ)": 7.97, "r²SCAN-D4": 7.93, "B2GP-PLYP-D3(BJ)": 7.9, "CCSD(T)": 7.95}, {"member": "e⁻ + InMeCl2 → InCl2⁺ + CH3 + 2 e⁻", "ωB97M-V": 10.8, "PBE0-D3(BJ)": 10.71, "r²SCAN-D4": 10.64, "B2GP-PLYP-D3(BJ)": 10.74, "CCSD(T)": 10.82}], "agreement": {"margin": 0.05, "all methods": {"on_each_member's_sign": {"agree": 2, "disagree": 0}, "on_each_pair's_order": {"agree": 1, "disagree": 0}}, "PBE0-D3(BJ) against ωB97M-V": {"on_each_member's_sign": {"agree": 2, "disagree": 0}, "on_each_pair's_order": {"agree": 1, "disagree": 0}, "mean_difference": -0.05, "mean_absolute_difference_as_percent_of_the_mean_size": 0.5, "mean_absolute_difference_in_changes_between_members_as_percent_of_their_mean_size": 2.8}, "r²SCAN-D4 against ωB97M-V": {"on_each_member's_sign": {"agree": 2, "disagree": 0}, "on_each_pair's_order": {"agree": 1, "disagree": 0}, "mean_difference": -0.105, "mean_absolute_difference_as_percent_of_the_mean_size": 1.1, "mean_absolute_difference_in_changes_between_members_as_percent_of_their_mean_size": 3.9}, "B2GP-PLYP-D3(BJ) against ωB97M-V": {"on_each_member's_sign": {"agree": 2, "disagree": 0}, "on_each_pair's_order": {"agree": 1, "disagree": 0}, "mean_difference": -0.07, "mean_absolute_difference_as_percent_of_the_mean_size": 0.7, "mean_absolute_difference_in_changes_between_members_as_percent_of_their_mean_size": 0.7}, "CCSD(T) against ωB97M-V": {"on_each_member's_sign": {"agree": 2, "disagree": 0}, "on_each_pair's_order": {"agree": 1, "disagree": 0}, "mean_difference": -0.005, "mean_absolute_difference_as_percent_of_the_mean_size": 0.3, "mean_absolute_difference_in_changes_between_members_as_percent_of_their_mean_size": 1.8}}}, {"quantity": "the threshold at 0 K of dissociative attachment, with the electron on what remains, in eV", "methods_and_checks": ["A threshold is the least energy that an electron has to bring for the parts at rest, with no barrier or resonance calculated, and a negative one means that the step gives out energy. Single points in PySCF, in a triple-zeta basis with diffuse functions (quadruple zeta for CCSD(T)), on ωB97X-D3(BJ) structures, with a shared spin–orbit shift and, unless the value is vertical, zero-point energy. A member may never have been made. Each ion has the lowest form that any start reached. Other isomers weren't searched for, and may lie lower. Thresholds of attachment aren't checked against measurements."], "members": [{"member": "e⁻ + InMe → In⁻ + CH3", "note": "One determinant may give only part of the spin–orbit lowering of the free In⁻, so thresholds that produce it may be too high.", "ωB97M-V": 1.98, "PBE0-D3(BJ)": 1.77, "r²SCAN-D4": 1.57, "B2GP-PLYP-D3(BJ)": 1.94, "CCSD(T)": 1.9}, {"member": "e⁻ + InMeCl2 → InCl2⁻ + CH3", "ωB97M-V": -0.6, "PBE0-D3(BJ)": -0.64, "r²SCAN-D4": -0.8, "B2GP-PLYP-D3(BJ)": -0.74, "CCSD(T)": -0.66}], "agreement": {"margin": 0.05, "all methods": {"on_each_member's_sign": {"agree": 2, "disagree": 0}, "on_each_pair's_order": {"agree": 1, "disagree": 0}}, "PBE0-D3(BJ) against ωB97M-V": {"on_each_member's_sign": {"agree": 2, "disagree": 0}, "on_each_pair's_order": {"agree": 1, "disagree": 0}, "mean_difference": -0.125, "mean_absolute_difference_as_percent_of_the_mean_size": 9.7, "mean_absolute_difference_in_changes_between_members_as_percent_of_their_mean_size": 6.6}, "r²SCAN-D4 against ωB97M-V": {"on_each_member's_sign": {"agree": 2, "disagree": 0}, "on_each_pair's_order": {"agree": 1, "disagree": 0}, "mean_difference": -0.305, "mean_absolute_difference_as_percent_of_the_mean_size": 23.6, "mean_absolute_difference_in_changes_between_members_as_percent_of_their_mean_size": 8.1}, "B2GP-PLYP-D3(BJ) against ωB97M-V": {"on_each_member's_sign": {"agree": 2, "disagree": 0}, "on_each_pair's_order": {"agree": 1, "disagree": 0}, "mean_difference": -0.09, "mean_absolute_difference_as_percent_of_the_mean_size": 7.0, "mean_absolute_difference_in_changes_between_members_as_percent_of_their_mean_size": 3.9}, "CCSD(T) against ωB97M-V": {"on_each_member's_sign": {"agree": 2, "disagree": 0}, "on_each_pair's_order": {"agree": 1, "disagree": 0}, "mean_difference": -0.07, "mean_absolute_difference_as_percent_of_the_mean_size": 5.4, "mean_absolute_difference_in_changes_between_members_as_percent_of_their_mean_size": 0.8}}}]}